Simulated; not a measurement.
{"what": "The passage of one N₂ molecule from the gas through monolayer h-BN with a six-atom hole (one ring) whose 6 rim atoms each carry one H.", "series": ["Gases through monolayer h-BN with a six-atom hole (one ring) whose 6 rim atoms each carry one H (the gas changes)", "N₂ through openings in monolayer h-BN (the opening changes)", "N₂ through sheets with a six-atom hole (one ring) whose 6 rim atoms each carry one H (the sheet changes)"], "method": "Plane-wave PAW DFT in VASP 6.6.1, with Gaussian smearing of 0.01 eV, and a correction of the energy for the cell's dipole. Structures, and every value that names no other method, are from r²SCAN+rVV10 on Γ alone, at its own lattice constant. Structures, paths and vibrations are on quicker settings (450 eV, coarser grids and softer datasets), and the values under energies are single points at 500 eV. At each minimum and top the next lower total moment was tried too. So was the next higher, if the free guest and the empty sheet have that much, if moments were opposed, or if the gap for turning a spin was under 1.2 eV. Where a low-lying state had two or more unpaired electrons on separate atoms, one start with those opposed was tried as well. The values of HSE06+D3(BJ), rev-vdW-DF2, RPBE+D3(0) are single points at those structures, from r²SCAN+rVV10's lowest spin state and any of another total within 0.4 eV, and not their own minima or saddles. D3 is added by the library dftd3, with no three-body term. The periodic cell is neutral, with one guest, and the sheet free-standing, with no substrate or field. Spin is collinear, with no spin–orbit coupling. Energies are static, with no zero-point or thermal terms, except where they say so.", "search": "The learned potential PET-MAD-S 1.6 proposed the structures. It relaxed the gas from 36 random places and turns within the sheet, each at a fixed height and within 3.1 Å of the defect's middle, and from ten above it. From 4 of the lowest of those in which the gas and the sheet stayed whole, it pulled the gas out to both sides, which gave 4 whole ways through. r²SCAN+rVV10 followed the lowest from end to end, by our own optimiser: each image was relaxed across the path, with a spring to its proposed place, and the saddles of any highest humps were then converged with no spring. A saddle's order was tested only in the gas's own vibrations. Minima were relaxed in r²SCAN+rVV10 with every atom free and the cell fixed. No way was tried on which the gas comes out in pieces or changes atoms with the sheet, and reactions weren't searched for, so a lower route or minimum may exist.", "lab_check": "This kind missed four of its five marks against measurements, in r²SCAN+rVV10, one of them only for want of two rates. The barriers out of bilayer silica's cage for Ar, Kr and Xe are 1% under, 11% over and 22% over those that we infer from release temperatures on Ru (Zhong et al., Adv. Funct. Mater. 29, 1806583), so their rise from Ar to Xe is 57% too steep. Ten wells on graphene are 19% deeper in all than values scaled from graphite's, and neon's twice as deep. Three wells' heights are within 4%. Of twelve measured limits on rates through perfect sheets, ten are met, and for two we have no rate. We found no measured barrier for a known vacancy, boundary or hole, so those are unchecked.", "known_errors": "The search can miss a lower path or minimum. Eight random cases were searched again, harder and from another seed: seven gave the same within 2 meV, and one a top 16% higher. In cells 1.8 times as large, three cases on graphene and h-BN had tops and wells within 7%. The other functionals are at the main one's lattice constant, so part of their spread is strain. In graphene and h-BN, RPBE gains about 0.8 eV for each Å by which the sheet's bonds lengthen in all, which can be most of a low barrier, and rev-vdW-DF2 a third of that. On the chalcogenides that turns the relaxations' noise into up to 0.01 eV, or all of helium's well. ", "definitions": "Energies count from the free, relaxed gas and the empty sheet, unless they say otherwise. The path runs from above the sheet to below it. A height is that of the gas's centre of mass over the sheet's middle plane, as that lies about the opening. A well is a minimum in which the gas is whole, and none of its atoms lies within 1.2 times their covalent radii's sum of one of the sheet's. A minimum that fails that test counts as bonded, but for a noble gas's. The energy that is simply called the well's is that of the lowest before the path's first hump, or where the faces are alike, of any deeper one after its last, whose mirror image would come first. One within the opening is any between the first and last humps, and can lie outside the sheet. The contacts are the shortest, and the tightest for the atoms' covalent radii, and needn't be whole shells. An element's widening is the mean move, away from the gas and within the sheet's plane, of its atom that is nearest to the gas and any up to 0.3 Å further. A tilt is the angle of the molecule's axis from the upward normal.", "empty_sheet": {"cell": "B33N33H6", "lattice_constant_A": 2.498, "faces_are_alike": true, "widest_straight_channel_radius_to_the_nuclei_A": 1.72, "buckling_A": 0.01, "cell_moment_muB": 0, "gap_between_the_cells_levels_at_Γ_eV": {"r²SCAN+rVV10": 4.93, "HSE06+D3(BJ)": 5.62}, "about": "It was relaxed from the lowest form that an earlier search, in our DFT code, had found from starts near the plain cut. One whose atoms have hopped to other sites could be lower.", "largest_move_as_the_opening_relaxed_A": 0.17}, "free_gas": {"bonds_A": ["N–N 1.098"], "moment_muB": 0}, "energies": {"top_over_the_free_gas_eV": {"r²SCAN+rVV10": 1.47, "HSE06+D3(BJ)": 1.63, "rev-vdW-DF2": 1.41, "RPBE+D3(0)": 1.26}, "well_over_the_free_gas_eV": {"r²SCAN+rVV10": -0.107, "HSE06+D3(BJ)": -0.099, "rev-vdW-DF2": -0.099, "RPBE+D3(0)": -0.111}, "top_over_the_well_eV": {"r²SCAN+rVV10": 1.58, "HSE06+D3(BJ)": 1.73, "rev-vdW-DF2": 1.51, "RPBE+D3(0)": 1.37}}, "agreement": {"top_over_the_free_gas": "The 4 functionals span 0.37 eV (25% of r²SCAN+rVV10's value), and agree on the sign.", "well_over_the_free_gas": "The 4 functionals span 0.012 eV (11% of r²SCAN+rVV10's value), and agree on the sign.", "note": "At the top the sheet's bonds are 0.43 Å longer in all than when it is empty. By a fit across our cases, that alone lowers RPBE+D3(0)'s value by about 0.3 eV, as the sheet isn't at its own lattice constant, so the spread here isn't that of the fully relaxed methods."}, "the_gas's_vibrations_per_cm": {"about": "Harmonic, with the sheet held still, and negative where imaginary. Those under about 100 are within the noise.", "free": [2467], "at_the_top": [127, 135, 221, 231, 2442], "along_the_path": -99}, "what_zero_point_energy_would_add_to_the_top_eV": 0.043, "rates": {"about": "Passages a second through one opening, from the gas at 1 bar, by harmonic transition-state theory with no tunnelling: the prefactor times exp(−top/kT). The prefactor has the ideal gas's free energy, and its vibrations and zero-point energy, free and at the top, with the sheet held still and soft or imaginary modes taken as at least 50 cm⁻¹. It counts one saddle, however many alike there are, and assumes that the opening is empty, so it's rough, by a factor of ten or more. A method whose rate would exceed that at which the gas arrives at the channel is left out.", "at_25_C": {"the_gas's_entropy_J_per_mol_K": 192, "log10_of_arrivals_per_s": 8.4, "log10_of_the_prefactor_per_s": 4.6, "log10_of_the_rate_per_s": {"r²SCAN+rVV10": -20.2, "HSE06+D3(BJ)": -23.0, "rev-vdW-DF2": -19.2, "RPBE+D3(0)": -16.7}, "spread_in_decades": 6.3}, "at_400_C": {"the_gas's_entropy_J_per_mol_K": 216, "log10_of_arrivals_per_s": 8.3, "log10_of_the_prefactor_per_s": 5.2, "log10_of_the_rate_per_s": {"r²SCAN+rVV10": -5.8, "HSE06+D3(BJ)": -7.0, "rev-vdW-DF2": -5.4, "RPBE+D3(0)": -4.3}, "spread_in_decades": 2.8}}, "well_before_the_top": {"height_A": 2.65, "from_the_axis_A": 0.67, "tilt_degrees": 70, "own_bonds_A": ["N–N 1.099"], "closest_contacts_A": ["N to H 3.06", "N to N 3.48", "N to H 3.09", "N to H 3.10", "N to H 3.12", "N to H 3.13"], "bader_charge_e": -0.01, "largest_move_of_a_sheet_atom_A": 0.21, "cell_moment_muB": 0, "gap_between_the_cells_levels_at_Γ_eV": {"r²SCAN+rVV10": 4.24, "HSE06+D3(BJ)": 5.42}}, "top_of_the_path": {"height_A": -0.15, "from_the_axis_A": 0.09, "tilt_degrees": 30, "own_bonds_A": ["N–N 1.099"], "closest_contacts_A": ["N to H 2.11", "N to H 2.11", "N to H 2.24", "N to H 2.25", "N to H 2.28", "N to H 2.29"], "bader_charge_e": -0.02, "widening_A": {"H": 0.15}, "largest_move_of_a_sheet_atom_A": 1.45, "cell_moment_muB": 0, "gap_between_the_cells_levels_at_Γ_eV": {"r²SCAN+rVV10": 3.47, "HSE06+D3(BJ)": 4.66}, "energy_of_deforming_the_sheet_alone_eV": 0.78}, "path": {"about": "In r²SCAN+rVV10 on the quicker settings, with the smearing's entropy. Here energies count from the first image, in which the gas is already near the sheet, at about -0.08 eV from the free gas. The images include the saddles that were climbed. The others are only roughly relaxed, on springs, and can lie a few per cent over those. Of two humps that mirror each other only one was climbed.", "images_height_A": [3.34, 2.79, 2.29, 1.84, 1.4, 0.89, 0.42, -0.15, -0.44, -0.86, -1.29, -1.77, -2.24, -2.79, -3.34], "images_eV": [0.0, -0.03, -0.01, 0.15, 0.46, 0.88, 1.29, 1.52, 1.44, 1.09, 0.57, 0.19, 0.0, -0.03, 0.0], "images_tilt_degrees": [76, 75, 68, 43, 28, 35, 32, 30, 35, 33, 24, 35, 57, 52, 52], "saddles": [{"height_A": -0.15, "eV": 1.52}]}, "structures": {"about": "Cartesian positions in Å, from r²SCAN+rVV10, of the guest and then of 24 of the sheet's atoms about its way.", "cell": [[14.99, 0.0, 0.0], [-7.495, 12.982, 0.0], [0.0, 0.0, 14.0]], "empty": ["B -1.25 3.61 0.00", "N 0.00 2.95 0.00", "B 2.50 -2.89 0.00", "N 2.55 -1.47 0.00", "B 2.53 1.46 0.01", "N 3.75 0.73 0.00", "B 1.25 3.61 0.00", "N 2.51 2.88 0.00", "B 3.75 -0.72 0.00", "N -3.75 0.73 0.00", "B -2.50 -2.89 0.00", "N -1.24 -3.61 0.00", "B -3.75 -0.72 0.00", "N -2.55 -1.47 -0.01", "B -2.53 1.46 0.00", "N -2.51 2.88 0.00", "B 0.00 -2.92 0.00", "N 1.24 -3.61 0.00", "H 0.00 -1.72 0.00", "H -1.68 -0.97 -0.01", "H -1.49 0.86 0.00", "H 0.00 1.94 0.00", "H 1.49 0.86 0.01", "H 1.68 -0.97 0.01"], "well_before_the_top": ["N 1.15 -0.30 2.81", "N 0.15 -0.03 2.43", "B -1.25 3.61 0.03", "N 0.00 2.94 0.02", "B 2.50 -2.89 -0.08", "N 2.55 -1.47 -0.15", "B 2.53 1.46 -0.12", "N 3.75 0.73 -0.10", "B 1.25 3.61 0.00", "N 2.51 2.88 -0.04", "B 3.76 -0.72 -0.10", "N -3.75 0.73 0.04", "B -2.50 -2.89 0.03", "N -1.24 -3.61 0.00", "B -3.75 -0.72 0.05", "N -2.55 -1.47 0.06", "B -2.53 1.46 0.01", "N -2.51 2.88 0.03", "B 0.00 -2.92 -0.06", "N 1.24 -3.61 -0.06", "H 0.00 -1.72 -0.11", "H -1.68 -0.97 0.07", "H -1.49 0.86 -0.04", "H 0.00 1.94 0.01", "H 1.49 0.87 -0.21", "H 1.68 -0.97 -0.19"], "top_of_the_path": ["N 0.16 -0.09 0.27", "N -0.32 0.19 -0.68", "B -1.25 3.62 0.44", "N 0.02 2.97 0.41", "B 2.51 -2.91 -0.59", "N 2.60 -1.50 -0.83", "B 2.59 1.54 -0.66", "N 3.78 0.75 -0.51", "B 1.26 3.61 0.09", "N 2.50 2.89 -0.15", "B 3.78 -0.72 -0.58", "N -3.77 0.72 0.60", "B -2.50 -2.89 0.09", "N -1.25 -3.61 -0.16", "B -3.76 -0.73 0.45", "N -2.56 -1.50 0.41", "B -2.60 1.50 0.89", "N -2.51 2.91 0.60", "B -0.04 -3.02 -0.67", "N 1.24 -3.65 -0.52", "H -0.12 -2.01 -1.28", "H -1.70 -1.03 0.61", "H -1.67 0.97 1.43", "H 0.04 1.99 0.62", "H 1.68 1.11 -1.28", "H 1.76 -1.01 -1.09"]}, "run_times": ["r²SCAN+rVV10 relaxations of the perfect sheet's unit in VASP, at eight lattice constants (2 atoms): 412 s on 8 vCPUs (AMD EPYC).", "r²SCAN+rVV10 relaxation in VASP, with any trials of other spin states, 6 runs (72 to 74 atoms): 176 to 1,731 s each on 16 vCPUs (AMD EPYC, Intel Xeon).", "r²SCAN+rVV10 relaxation in VASP, with any trials of other spin states (2 atoms): 235 s on 8 vCPUs (AMD EPYC).", "a search for resting places and paths, by the learned potential PET-MAD-S 1.6 (74 atoms): 740 s on 8 vCPUs (AMD EPYC).", "r²SCAN+rVV10 relaxation of one image across its path, in VASP, 15 runs (74 atoms): 189 to 614 s each on 16 vCPUs (AMD EPYC, Intel Xeon).", "r²SCAN+rVV10 search for a saddle in VASP, with the guest's vibrations and any trials of other spin states there (74 atoms): 1,934 s on 16 vCPUs (AMD EPYC).", "single points in VASP, with any trials of other spin states, by r²SCAN+rVV10, rev-vdW-DF2, RPBE+D3(0), 3 runs (72 to 74 atoms): 350 to 644 s each on 16 vCPUs (AMD EPYC, Intel Xeon).", "single points in VASP, with any trials of other spin states, by r²SCAN+rVV10, HSE06+D3(BJ), 3 runs (72 to 74 atoms): 234 to 269 s each on 32 vCPUs (AMD EPYC, Intel Xeon).", "single points in VASP, with any trials of other spin states, by r²SCAN+rVV10 (72 atoms): 172 s on 16 vCPUs (AMD EPYC).", "the guest's vibrations by finite differences, in r²SCAN+rVV10, in VASP (2 atoms): 489 s on 8 vCPUs (AMD EPYC).", "single points in VASP, with any trials of other spin states, by r²SCAN+rVV10, rev-vdW-DF2, RPBE+D3(0) (2 atoms): 128 s on 8 vCPUs (AMD EPYC).", "single points in VASP, with any trials of other spin states, by r²SCAN+rVV10, HSE06+D3(BJ) (2 atoms): 149 s on 8 vCPUs (AMD EPYC).", "single points in VASP, with any trials of other spin states, by r²SCAN+rVV10 (2 atoms): 56 s on 8 vCPUs (AMD EPYC)."]}